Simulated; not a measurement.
{"formula": "Cs3SmEr2S6", "space_group": "C2/m", "property": "electric field gradients and quadrupole couplings", "method": {"name": "r²SCAN+rVV10", "program": "our DFT code", "known_error": "In our tests on 74 crystals, 83 quadrupole couplings of various elements lay typically 10% from the measured ones, and within 25% four times in five, though small ones can be far off."}, "notes": ["The gradients are for atoms at rest. Vzz is the tensor's principal value of largest size. A coupling is the size of eQVzz/h, for the isotope's tabulated quadrupole moment Q (Stone, IAEA, INDC(NDS)-0833, 2021). A site's number counts its element's sites in the structure's order.", "Any hyperfine field from the 4f moments of Sm and Er is left out.", "The remaining notes are on the crystal's structure and ground state.", "Sm and Er are calculated as trivalent, with their 4f electrons held in the core, so those moments and levels are left out. Their PAW files are pslibrary's, regenerated with an added f projector that was set by agreement with VASP.", "Sm's empty 4f level may really lie below the conduction band, and narrow the gap.", "The gap in r²SCAN+rVV10 is usually too narrow, unless a real 4f level lies inside it."], "caution": "Some of these results are doubtful; see the notes after them.", "values": {"sites": {"Cs1": {"Vzz_1e21_V_per_m2": -18.1, "asymmetry": 0.02, "isotope": "133Cs", "quadrupole_coupling_size_MHz": 1.5, "highest_NQR_line_MHz": 0.321}, "Cs2": {"Vzz_1e21_V_per_m2": -18.0, "asymmetry": 0.0, "isotope": "133Cs", "quadrupole_coupling_size_MHz": 1.49, "highest_NQR_line_MHz": 0.32}, "Sm": {"Vzz_1e21_V_per_m2": null}, "Er": {"Vzz_1e21_V_per_m2": null}, "S1": {"Vzz_1e21_V_per_m2": -0.42, "asymmetry": 0.89, "Vzz_axis": "at 79° to its shortest bond (to Er)", "isotope": "33S", "quadrupole_coupling_size_MHz": 0.712, "highest_NQR_line_MHz": 0.401}, "S2": {"Vzz_1e21_V_per_m2": -0.41, "asymmetry": 0.8, "Vzz_axis": "at 81° to its shortest bond (to Er)", "isotope": "33S", "quadrupole_coupling_size_MHz": 0.69, "highest_NQR_line_MHz": 0.379}}}, "structure": {"cell": {"a": 7.03, "b": 12.175, "c": 8.356, "beta": 106.29}, "sites": [["Cs", "2a", 0, 0, 0], ["Cs", "4g", 0, 0.3348, 0], ["Sm", "2d", 0, 0.5, 0.5], ["Er", "4h", 0, 0.1668, 0.5], ["S", "4i", 0.2197, 0, 0.6825], ["S", "8j", 0.2317, 0.3294, 0.6832]], "relaxed_in": "r²SCAN+rVV10", "starting_structure": "a calculated one from the Alexandria database"}, "ground_state": {"method": "r²SCAN+rVV10", "program": "our DFT code", "energy_above_hull_meV_per_atom": 5, "magnetic_order_without_4f_moments": "none"}, "notes_on_the_results": {"notes": ["In 10²¹ V/m², Vzz comes out as +5.98 (asymmetry 0.04) at Sm and +4.22 (asymmetry 0.04) at Er. That isn't given as a value, since the 4f electrons are frozen as a round shell, which leaves out their own gradient.", "By Löwdin's projections, S1's p orbital along the axis of Vzz holds 1.59 electrons, and the two across it 1.60 each on average; S2's p orbital along the axis of Vzz holds 1.59 electrons, and the two across it 1.60 each on average. These counts move charge from anions to cations, so they compare only between sites with like neighbours, and to about 0.03 electron. In our tests an imbalance of under 0.2 electron followed the gradient poorly.", "Where the asymmetry is near 1, Vzz's sign and axis say little."]}, "run_times": {"this_property": ["Our DFT code, r²SCAN+rVV10 single point with electric field gradients (12 atoms, 108 k-points): 7 s on 16 vCPUs (Intel Xeon).", "Our DFT code, r²SCAN+rVV10 single point (12 atoms, 108 k-points): 14 s on 16 vCPUs (Intel Xeon).", "Together these used 5.6 vCPU-minutes."]}}